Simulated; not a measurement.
{"formula": "SrAuScSe3", "space_group": "P2_1/m", "property": "Seebeck coefficient against doping and temperature", "of": {"carriers": "holes"}, "method": {"name": "Boltzmann equation at a constant relaxation time, on r²SCAN's bands with spin–orbit coupling", "program": "The DFT code and BoltzTraP2 26.3.1", "known_error": "In our tests on six undoped semimetals at 300 K, it had the wrong sign in four, and missed the measured coefficients by 9 to 177 μV/K. In later tests with the DFT code on ScAs and WSi₂, whose bands overlap by over 1 eV, it had the right signs, and missed their small coefficients by up to 7 μV/K. In our tests on 18 doped crystals with gaps under 1 eV in r²SCAN, it missed 76 measured coefficients by 24 μV/K in the median, and nine in ten by under 100. Our checks add no k-points between the lines that a note describes, so a value can occasionally be off by several times what they show, above all where many bands cross near an edge, as in a supercell."}, "notes": ["The undoped values hang on the gap, and the coefficient above all on the assumption that electrons and holes have the same relaxation time.", "Each mass is that of one parabolic band with as many holes and the same conductivity or Seebeck coefficient. Those are of the holes alone, and count the undoped crystal's own among them.", "While one sign of carrier conducts, the coefficient depends on how the relaxation time changes with energy, and not on its length. The second set of values has scattering in proportion to the density of states, which in doped crystals missed measurements by more, nearly always falling short, and sometimes had the wrong sign.", "The highest power factor is sought among the dopings of 10¹⁷ to 10²¹ per cm³ that give the coefficient the carriers' own sign, and leave the Fermi level within 0.5 eV of the gap.", "Doping only moves the Fermi level in the static crystal's bands, which is crude at 10²¹ per cm³. Phonon drag and polarons are left out, and whether the crystal can be so doped or so heated isn't calculated."], "caution": "Some of these results are doubtful; see the notes after them.", "structure": {"cell": {"a": 8.034, "b": 4.033, "c": 9.32, "beta": 105.9}, "sites": [["Sr", "2e", 0.2157, 0.25, 0.2563], ["Au", "2e", 0.1138, 0.25, 0.5823], ["Sc", "2e", 0.6787, 0.25, 0.166], ["Se", "2e", 0.0946, 0.25, 0.8595], ["Se", "2e", 0.5617, 0.25, 0.8623], ["Se", "2e", 0.6982, 0.25, 0.4644]], "relaxed_in": "r²SCAN", "starting_structure": "a calculated one from the Open Quantum Materials Database"}, "values": {"net_doping_per_cm3": [1e+18, 1e+19, 1e+20, 1e+21], "seebeck_coefficient_microvolt_per_K": {"300 K": [22, 153, 97, 12], "600 K": [-7, 29, 134, 26], "900 K": [-18, -5, 92, 43]}, "seebeck_coefficient_with_scattering_by_density_of_states_microvolt_per_K": {"300 K": [-54, -2, 36, 7], "600 K": [-36, -29, 34, 15], "900 K": [-42, -39, 3, 22]}, "seebeck_coefficient_by_axis_microvolt_per_K": {"best conducting": {"300 K": [62, 164, 94, 18], "600 K": [61, 90, 142, 33], "900 K": [59, 71, 131, 49]}, "second": {"300 K": [-132, 96, 117, -26], "600 K": [-154, -125, 102, -24], "900 K": [-154, -147, -39, -9]}, "third": {"300 K": [8, 124, 67, 17], "600 K": [26, 49, 107, 44], "900 K": [9, 21, 94, 97]}}, "conductivity_over_relaxation_time_1e18_per_ohm_m_s": {"300 K": [0.65, 0.94, 5.1, 23], "600 K": [2.3, 2.3, 4.7, 22], "900 K": [4.5, 4.5, 5.4, 21]}, "conductivity_over_relaxation_time_by_axis_1e18_per_ohm_m_s": {"best conducting": {"300 K": [1.5, 2.3, 12, 59], "600 K": [4.6, 4.9, 11, 56], "900 K": [8.4, 8.5, 12, 53]}, "second": {"300 K": [0.39, 0.38, 2.4, 8.8], "600 K": [2.2, 2.0, 2.4, 7.9], "900 K": [4.8, 4.6, 3.7, 7.2]}, "third": {"300 K": [0.082, 0.11, 0.48, 1.6], "600 K": [0.2, 0.21, 0.39, 1.6], "900 K": [0.33, 0.33, 0.42, 1.7]}}, "undoped_seebeck_coefficient_microvolt_per_K": {"300 K": -4, "600 K": -11, "900 K": -20}, "undoped_seebeck_coefficient_with_scattering_by_density_of_states_microvolt_per_K": {"300 K": -57, "600 K": -37, "900 K": -43}, "undoped_seebeck_coefficient_by_axis_microvolt_per_K": {"best conducting": {"300 K": 39, "600 K": 57, "900 K": 58}, "second": {"300 K": -156, "600 K": -157, "900 K": -155}, "third": {"300 K": -11, "600 K": 23, "900 K": 8}}, "undoped_conductivity_over_relaxation_time_1e18_per_ohm_m_s": {"300 K": 0.65, "600 K": 2.3, "900 K": 4.5}, "undoped_conductivity_over_relaxation_time_by_axis_1e18_per_ohm_m_s": {"best conducting": {"300 K": 1.5, "600 K": 4.6, "900 K": 8.4}, "second": {"300 K": 0.41, "600 K": 2.2, "900 K": 4.9}, "third": {"300 K": 0.083, "600 K": 0.2, "900 K": 0.33}}, "undoped_carriers_of_each_sign_per_cm3": {"300 K": 3.5e+18, "600 K": 2.1e+19, "900 K": 5.1e+19}, "fermi_level_below_the_valence_band_top_eV": {"300 K": [-0.02, 0.0, 0.09, 0.35], "600 K": [-0.04, -0.02, 0.07, 0.35], "900 K": [-0.04, -0.04, 0.03, 0.34]}, "conductivity_mass_in_electron_masses": {"300 K": [0.36, 0.39, 0.56, 1.2], "600 K": [0.57, 0.57, 0.66, 1.3], "900 K": [0.73, 0.74, 0.78, 1.4]}, "seebeck_mass_in_electron_masses": {"300 K": [0.59, 0.61, 0.76, 0.41], "600 K": [0.71, 0.72, 0.74, 0.44], "900 K": [0.72, 0.72, 0.72, 0.49]}, "highest_power_factor_over_relaxation_time_1e10_W_per_m_K2_s": {"300 K": 4.9, "600 K": 9.6, "900 K": 11}, "doping_at_that_power_factor_per_cm3": {"300 K": 7e+19, "600 K": 2e+20, "900 K": 3e+20}, "seebeck_coefficient_at_that_power_factor_microvolt_per_K": {"300 K": 116, "600 K": 116, "900 K": 104}, "gap_of_these_bands_eV": 0.02}, "ground_state": {"method": "r²SCAN", "program": "dft", "energy_above_hull_meV_per_atom": 66, "magnetic_order": "none"}, "notes_on_the_results": {"notes": ["The undoped crystal's own electrons and holes change the coefficient by 10 μV/K or more up to 10¹⁹ per cm³ at 300 K, up to 10²⁰ at 600 K and up to 10²⁰ at 900 K, and the second set's often at heavier doping and lower temperature too. Those values, of which some even have their sign reversed, hang on the gap, and on giving electrons and holes the same relaxation time. r²SCAN usually makes a gap too narrow. HSE06 gives these bands a gap of 0.50 eV.", "The bands have a gap of 0.02 eV, against a gap of 0.05 eV without spin–orbit coupling. A narrow gap or an overlap can change much with the method, and these results with it.", "Within 0.3 eV of their top, the valence bands have maxima at Γ (one valley).", "The sums count the calculated bands' states within 1.2 eV of the band edges, with BoltzTraP2's limit on the Fermi function's argument (fd._FD_XMAX) set to 60. For the second set, our script finds the mean squared velocity at each energy in bins of 0.005 meV, on up to eight randomly shifted k-meshes.", "BoltzTraP2 interpolated the bands from 478 k-points that symmetry leaves distinct, and misses further points near the edges by about 1 meV. The crystal's lattice planes lie up to 9.0 Å apart, so each k-point near a band edge was put on a line of 12 across the zone, at right angles to those planes. As a check, the sums were repeated with lines of half as many, and with a Fourier series that is smoother from one line to the next, and on a coarser mesh of the interpolated bands, each time with other random shifts. That changes the given tables of Seebeck coefficients and conductivities by 5% or less, with a coefficient's size taken as at least 86 μV/K and at most 500.", "The values without an axis are for grains of all orientations side by side. In so low a symmetry the axes are the conductivity's principal ones, which are found anew at each doping and temperature. It can conduct under 5% as well along the third as it does at best, so the coefficient there is of little use, and a few carriers of the other sign can set it.", "The remaining notes are on the crystal's structure and ground state.", "In r²SCAN, a gap as narrow as this crystal's is often half the real one, or less."]}, "run_times": {"this_property": ["r²SCAN+SOC single point with band energies, 4 runs (12 atoms, 180 k-points): from 60 s (bands at 35 k-points) to 2.1 min (bands at 111 k-points) on 16 vCPUs (Intel Xeon), summing to 6.2 min.", "r²SCAN+SOC single point with band energies (12 atoms, 180 k-points, bands at 223 k-points): 4.2 min on 16 vCPUs (Intel Xeon).", "BoltzTraP2, band interpolation and Boltzmann transport, 4 runs (12 atoms, 7 bands): from 13 s to 39 s (both of those: 478 irreducible k-points) on 4 vCPUs (AMD EPYC), summing to 1.8 min.", "BoltzTraP2, band interpolation and search for valleys (12 atoms, 7 bands, 261 irreducible k-points): 11 s on 4 vCPUs (AMD EPYC).", "Together these used 2.9 vCPU-hours."]}}